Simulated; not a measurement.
{"formula": "Cs2TeOF4", "space_group": "Cmcm", "property": "band gap under pressure", "method": {"name": "r²SCAN, from cells of slightly less and more volume with the shape and atoms relaxed, at 0 K", "program": "dft", "known_error": "In our tests of r²SCAN on nine mostly stiff crystals without moments, the gap's dE/d ln V was on average 1.0 eV from the measured one and its dE/dP 7 meV per GPa, though a soft crystal's error per GPa can be many times that."}, "notes": ["The slopes leave out spin–orbit coupling, which can change them.", "The remaining notes are on the crystal's structure and ground state.", "The gap of a halide in r²SCAN is typically 25 to 35% too narrow, by our tests."], "caution": "Some of these results are doubtful; see the notes after them.", "values": {"gap_slope_with_pressure_meV_per_GPa": -6.0, "gap_slope_with_log_volume_eV": 0.12, "least_direct_gap_slope_with_log_volume_eV": 0.17, "hydrostatic_bulk_modulus_GPa": 19.6}, "structure": {"cell": {"a": 6.692, "b": 14.465, "c": 7.241}, "sites": [["Cs", "4c", 0, 0.0597, 0.25], ["Cs", "4c", 0, 0.741, 0.25], ["Te", "4c", 0, 0.3927, 0.25], ["O", "4c", 0, 0.2684, 0.25], ["F", "16h", 0.2242, 0.3901, 0.0507]], "relaxed_in": "r²SCAN", "starting_structure": "a measured one from the Crystallography Open Database"}, "ground_state": {"method": "r²SCAN", "program": "dft", "energy_above_hull_meV_per_atom": 0, "band_gap_eV": 5.7, "band_gap_with_spin_orbit_eV": 5.61, "magnetic_order": "none"}, "notes_on_the_results": {"notes": ["With 2% less and more volume (steps of 0.02 in ln V), and the shape and atoms relaxed, the pressure changes by +0.42 and −0.36 GPa, which is a bulk modulus of 19.6 GPa. Each 1% of volume changes a by 0.16%, b by 0.65% and c by 0.19%.", "The r²SCAN gap changes by −4 meV when squeezed and by +1 meV when stretched, so dE/d ln V is 0.12 eV and dE/dP is −6.0 meV per GPa. The two sides differ, so that slope is rough.", "The least direct gap changes by −5 meV when squeezed and by +2 meV when stretched, so its dE/d ln V is 0.17 eV and its dE/dP is −8.8 meV per GPa. The two sides differ, so that slope is rough.", "A slope of under 1 eV in the volume is within the method's error, so even its sign is unsure."]}, "run_times": {"this_property": ["r²SCAN relaxation in a fixed cell, 6 runs (16 atoms, 120 k-points): from 11 s (1 step) to 21 s (4 steps) on 16 vCPUs (AMD EPYC), summing to 95 s.", "r²SCAN single point with band energies, 3 runs (16 atoms, 36 k-points, bands at 20 k-points): 13 to 15 s each on 4 vCPUs (AMD EPYC), summing to 43 s.", "Together these used 28 vCPU-minutes."]}}